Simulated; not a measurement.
{"formula": "Li2AlF5", "space_group": "Cmcm", "property": "band gap", "method": {"name": "HSE06, without phonons or spin–orbit coupling, but for the values that name the coupling", "program": "dft"}, "structure": {"cell": {"a": 3.602, "b": 9.882, "c": 9.649}, "sites": [["Li", "8f", 0, 0.1214, 0.0661], ["Al", "4c", 0, 0.8132, 0.25], ["F", "4c", 0, 0.2984, 0.25], ["F", "8f", 0, 0.0606, 0.6195], ["F", "8f", 0, 0.3133, 0.6129]], "relaxed_in": "r²SCAN", "starting_structure": "a calculated one from the Alexandria database"}, "values": {"band_gap_eV": 10.03, "gap_type": "direct", "valence_top_at": "Γ", "conduction_bottom_at": "Γ", "least_direct_gap_eV": 10.03, "band_gap_with_spin_orbit_eV": 10.03}, "ground_state": {"method": "r²SCAN", "program": "dft", "energy_above_hull_meV_per_atom": 19, "band_gap_eV": 8.59, "magnetic_order": "none"}, "notes_on_the_results": {"notes": ["Spin–orbit coupling doesn't change the gap in r²SCAN on this structure, and so is taken not to change HSE06's."], "on_the_method": {"known_error": "In our tests on 19 halides to which it gave over 6 eV, HSE06 was 2 eV narrower than the measured gap on average."}}, "run_times": {"this_property": ["HSE06 single point with band energies (16 atoms, 30 k-points, bands at 5 k-points): 10 s on 16 vCPUs (AMD EPYC).", "r²SCAN+SOC single point with band energies (16 atoms, 80 k-points, with a search for the band edges over many further k-points): 11 s on 16 vCPUs (AMD EPYC).", "Together these used 5.6 vCPU-minutes.", "Of these, the runs added for a study of the band edges with spin–orbit coupling (methods run: r²SCAN+SOC) used 2.9 vCPU-minutes.", "A calculation may also rest on runs that weren't added for it."]}}